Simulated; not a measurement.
{"formula": "KYbSiS4", "space_group": "P2_1", "property": "the gap and the moments in a hybrid functional", "method": {"name": "a hybrid functional, starting from the crystal as relaxed in r²SCAN", "program": "dft", "settings": {"hybrid": "PBE0"}, "run_in": "PBE0", "as_run": ["The DFT code calculated the crystal as relaxed in r²SCAN, with no atom moved and in its magnetic order, in PBE0, which has 25% exact exchange at every range, with the rest of exchange and correlation from PBE."], "in_general": "Bands and any moments are made self-consistent in the hybrid from the ground state's magnetic order, with atoms held and without spin–orbit coupling. The less a crystal screens, the more exact exchange it needs. In our tests against 125 nonmagnetic solids' measured gaps, HSE06 was mostly nearer where PBE0 gave under 5 eV, which averaged 0.5 too wide. PBE0 was nearer above. Beyond 6.5 eV both fell short. The DFT code gives the levels and the moments, and our own scripts find the band edges among them."}, "notes": ["The DFT code calculated the crystal as relaxed in r²SCAN, with no atom moved and in its magnetic order, in PBE0, which has 25% exact exchange at every range, with the rest of exchange and correlation from PBE."], "values": {"band_gap_by_PBE0_in_eV": 2.81}, "structure": {"cell": {"a": 6.398, "b": 6.619, "c": 8.54, "beta": 107.35}, "sites": [["K", "2a", 0.2347, 0, 0.4359], ["Yb", "2a", 0.2658, 0.97, 0.947], ["Si", "2a", 0.2797, 0.5182, 0.1737], ["S", "2a", 0.0735, 0.5758, 0.9329], ["S", "2a", 0.0827, 0.5195, 0.3313], ["S", "2a", 0.4779, 0.2479, 0.7804], ["S", "2a", 0.4717, 0.2515, 0.1973]], "relaxed_in": "r²SCAN", "starting_structure": "a measured one from the Crystallography Open Database"}, "notes_on_the_results": {"notes": ["Band gap (PBE0): 2.81 eV, indirect. The least direct gap is 2.82 eV. That is in the zone of the magnetic cell, which is twice as large as the crystal's primitive cell and folds its bands. r²SCAN's own gap is 0.26 eV, and direct.", "Moments in PBE0: Yb 0.96 (0.71 before) μB, with a net moment of 0.00 μB per formula unit."]}, "run_times": {"this_calculation": ["PBE0 single point (28 atoms, 12 k-points, spin-polarised): 17 min on 32 vCPUs (AMD EPYC).", "PBE0 single point with band energies, 3 runs (28 atoms, 12 k-points, spin-polarised): from 25 min (bands at 5 k-points) to 31 min (bands at 15 k-points) on 32 vCPUs (AMD EPYC), summing to 84 min.", "Together these used 54 vCPU-hours."]}}